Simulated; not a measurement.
{"fragment": "Ta(NH2)(HF)F", "formula": "TaH3NF2", "face": "ε-TaN(10-11)", "about": "Part of a network of reactions for the thermal atomic layer deposition of TaN on itself. The slab was cut from the crystal at rev-vdW-DF2's lattice (a = 5.210, c = 2.913 Å), and is 9.2 Å thick, with its lowest 58% of atoms held and N outermost. In rev-vdW-DF2 it had the lowest surface energy of 12 endings with the film's own formula, of 4 low-index faces that aren't polar, each in its smallest cell. In rev-vdW-DF2's tests of this slab with Cl, CO and an adatom, a finer k-mesh than the energies' moved an energy of adsorption by up to 0.02 eV (0.7%), a wider cell (where the site was the same) by 0.006 eV (0.3%), and more held layers by 0.03 eV (1.1%), where the percentages are of those energies' mean size. Vibrations are taken on a rigid slab, so by the reduced mass the stretch of a bond to one of its N, other than H's, can be a quarter or more too low. The film is taken to be this form of the crystal, though it may grow in another, or be amorphous.", "method": "Plane-wave PAW DFT. rev-vdW-DF2 made the structures and vibrations, from starts that learned potentials proposed, and r²SCAN+rVV10, optB88-vdW and RPBE are single points on those structures. optB88-vdW is close kin to rev-vdW-DF2, so their agreement shows little, and RPBE has no dispersion, so it binds large fragments too weakly. A star marks what is adsorbed. Each fragment is alone in its cell on a clean face, where a film that grows is crowded and rough. Energies are electronic, with no zero-point energy unless they say so. The slab is Ta48N48, with its lowest 56 atoms held, in a cell of 1.12 nm² by 25 Å, with a dipole correction. Its k-mesh is 2×2 shifted for structures and 3×3 shifted for energies, which are extrapolated from a Gaussian smearing of 0.2 eV. Each energy had a search for lower electronic states. rev-vdW-DF2's also tested for a magnet, and the other methods have spin only where it found one. Free molecules and solids were relaxed in rev-vdW-DF2 too, in cells and meshes of their own, and each method has one cutoff for them and the slab. Atoms count as bonded within 1.22 times the sum of their covalent radii plus 0.1 Å, and hollows of different stacking aren't told apart. Wavenumbers are with the slab held still, so by the reduced mass the stretch of a bond to one of its atoms is too low, by up to about half where that atom is much the lighter.", "search": "The learned potential PET-MAD relaxed 112 starts, which were made by docking it at random sites. It then tried 64 changes to the lowest. Another learned potential relaxed 144 more starts. DFT relaxed 3 of the proposed structures.", "known_errors": ["Against 9 binding energies of H, O and small molecules on Ru, Rh and Ir, derived from measurements, the mean absolute error was 0.33 eV (29% of the mean size) in rev-vdW-DF2, 0.49 (43%) in r²SCAN+rVV10, 0.33 (29%) in optB88-vdW and 0.29 (25%) in RPBE. In rev-vdW-DF2, all of them were too strong. RPBE's error is mostly that of NH₃ and two alkanes, which it binds too weakly or not at all. In rev-vdW-DF2, 7 differences between them of over 0.2 eV (0.61 on average) were 25% off, and 100% had the right sign. So rev-vdW-DF2 missed our pass mark (0.2 eV and 25%, with differences under 50% off and 85% right in sign). Trends between faces are barely tested. No measured case had a halogen, a precursor or a large ligand, or was on Mo or a compound.", "In all 26 whole reactions that were checked against tabulated enthalpies (of metal halides, carbonyls and RuO₄), all four methods put the way from the gaseous precursor to the film too far uphill, by a mean 1.6 to 1.9 eV a molecule (47% to 57% of the mean size). Their spread doesn't show this error, and how it's shared among the steps is unknown.", "A random 75 early fragments were searched again, about three times as hard and from another seed. In rev-vdW-DF2 that found a state over 0.1 eV lower (3% of a mean formation energy) in 6 of them, by at most 0.8 eV. The larger ones among them had had about 50 to 65 starts on PET-MAD, where later ones have 112."], "first_starts_that_became_something_else_on_PET-MAD": {"Ta(NH2)F2* + H*": 48, "TaH(NH2)F2*": 13, "Ta(NH3)F2*": 10, "Ta(NH2)F* + HF*": 9, "others": 14}, "formation_energy_eV": {"reaction": "Ta(solid) + 2 HF(g) + NH3(g) → Ta(NH2)(HF)F* + H2(g)", "rev-vdW-DF2": -3.71, "r²SCAN+rVV10": -4.06, "optB88-vdW": -3.88, "RPBE": -2.67, "range": "1.39 eV, 39% of their mean size (0.35 eV without RPBE)", "signs": "agree"}, "in_rev-vdW-DF2": {"bonded": "Ta to 2 N and 4 Ta; N to 1 Ta", "bonds_to_the_slab_Å": {"Ta1–N(s)": [1.99, 2.1], "Ta1–Ta(s)": [2.79, 3.1, 3.2, 3.44], "N5–Ta(s)": [2.17]}, "own_bonds_Å": {"Ta1–F2": 2.38, "F2–H3": 1.04, "Ta1–F4": 1.9, "Ta1–N5": 2.17, "N5–H6": 1.02, "N5–H7": 1.03}, "bader_charge_e": 0.5, "bader_charges_e": {"Ta1": 2.0, "F2": -0.71, "H3": 0.43, "F4": -0.68, "N5": -1.29, "H6": 0.38, "H7": 0.36}, "work_function_eV": {"clean": 4.28, "with_it": 4.54}, "d_band_centre_of_the_bonded_atoms_when_clean_eV": 0.95, "largest_move_of_a_slab_atom_Å": 0.15, "wavenumbers_cm-1": "66 83 98 112 138 147 176 190 210 430 483 584 609 635 703 749 778 1493 2025 3324 3413", "poses_and_their_eV_above_it_on_the_structures_mesh": [["Ta to 2 N and 4 Ta; N to 1 Ta", 0.0], ["Ta to 2 N and 4 Ta; N to 1 Ta", 0.04], ["Ta to 1 N and 4 Ta; F to 1 Ta; N to 1 Ta", 0.5]], "structure_Å": "Ta1 0.00 0.00 1.08; F2 0.82 -1.83 2.36; H3 1.28 -1.92 1.43; F4 -0.75 0.52 2.74; N5 2.03 0.56 1.57; H6 2.44 0.00 2.32; H7 2.24 1.55 1.77; Ta(s) -1.48 0.16 -1.28; Ta(s) 0.47 2.78 -0.89; Ta(s) 0.52 -2.49 -0.86; N(s) 0.58 0.73 -0.81; Ta(s) 2.70 0.09 -0.45; N(s) -1.02 -1.43 0.14"}, "run_times": ["a search for a fragment's poses with the learned potential PET-MAD (103 atoms): 815 s on 16 vCPUs (AMD EPYC).", "relaxations with a learned potential, and not DFT (103 atoms): 36 s on one shared H100.", "rev-vdW-DF2 relaxation of a slab, 4 runs (96 to 103 atoms): 72 to 933 s each on 16 vCPUs (AMD EPYC, Intel Xeon).", "rev-vdW-DF2 single point on a slab, with a search for lower electronic states, 3 runs (96 to 103 atoms): 51 to 1,028 s each on 16 vCPUs (AMD EPYC, Intel Xeon).", "r²SCAN+rVV10 single point on a slab, with a search for lower electronic states, 2 runs (96 to 103 atoms): 514 to 798 s each on 16 vCPUs (Intel Xeon).", "optB88-vdW single point on a slab, with a search for lower electronic states, 2 runs (96 to 103 atoms): 78 to 89 s each on 16 vCPUs (AMD EPYC).", "RPBE single point on a slab, with a search for lower electronic states, 2 runs (96 to 103 atoms): 88 to 153 s each on 16 vCPUs (AMD EPYC, Intel Xeon).", "rev-vdW-DF2 force constants of an adsorbate by finite differences in the DFT code, 2 runs (103 atoms): 527 to 1,382 s each on 16 vCPUs (AMD EPYC, Intel Xeon)."]}